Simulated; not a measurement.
{"formula": "Zr2PI2", "space_group": "P-3m1", "property": "relaxed structure and formation energy", "method": {"name": "r²SCAN+rVV10", "program": "dft", "known_error": "On layered crystals in our tests, it missed measured formation enthalpies by 0.08 eV per atom and volumes by 1.9% on average. Its competing phases and elements may have used any of our builds. Put on one zero, their energies agreed within 0.13 meV per atom in nine of ten, but about one magnetic run in fifty ended in another state."}, "notes": ["The values with spin–orbit coupling rest on a further run, with no atom moved. All the others leave it out.", "The hull is built from a list of measured and predicted phases of these elements, in the same method. Most of those were relaxed by a learned potential and then loosely by DFT, which in a few left the potential's cell as it was.", "In our tests the cohesive energies of 22 transition metals missed by 0.4 eV per atom on average, and a compound carries its elements' errors in proportion.", "The states at the Fermi level are averaged over about 0.1 eV.", "Our list of phases has no other structure of this formula, so none was compared."], "values": {"formation_energy_eV_per_atom": -1.345, "energy_above_hull_meV_per_atom": 0, "cohesive_energy_eV_per_atom": 5.03, "band_gap_eV": 0.0, "states_at_fermi_level_per_eV_per_atom": 0.23, "unenhanced_sommerfeld_coefficient_mJ_per_K2_per_mol_of_atoms": 0.55, "density_g_per_cm3": 5.83, "volume_Å3_per_atom": 26.62, "magnetic_order": "none", "formation_energy_with_spin_orbit_eV_per_atom": -1.336, "band_gap_with_spin_orbit_eV": 0.0, "states_at_fermi_level_with_spin_orbit_per_eV_per_atom": 0.23, "dimensions_of_bonding": 2, "is_polar": false, "nearest_neighbours_Å": {"Zr–P": 2.58, "Zr–I": 3.04}, "neighbours": {"Zr": "3 P at 2.58 Å, 3 I at 3.04 Å and 3 Zr at 3.34 Å [ZrP₃I₃ octahedron, angles 80 to 99°]", "P": "6 Zr at 2.58 Å", "I": "3 Zr at 3.04 Å"}, "lowest_mixture_of_other_formulas": [{"formula": "Zr6PI14", "space_group": "Cmce", "share_of_atoms": 0.6, "formation_energy_eV_per_atom": -1.191, "structure_is_from": "the Materials Project"}, {"formula": "Zr3P2", "space_group": "Pnma", "share_of_atoms": 0.286, "formation_energy_eV_per_atom": -1.407, "structure_is_by_analogy": true}, {"formula": "ZrP", "space_group": "P6_3/mmc", "share_of_atoms": 0.114, "formation_energy_eV_per_atom": -1.574, "structure_is_from": "the Materials Project"}], "energy_above_that_mixture_meV_per_atom": -49}, "structure": {"cell": {"a": 3.917, "c": 10.016}, "sites": [["Zr", "2d", "1/3", "2/3", 0.123], ["P", "1a", 0, 0, 0], ["I", "2d", "1/3", "2/3", 0.674]], "relaxed_in": "r²SCAN+rVV10", "before_relaxation": {"source": "a calculated one from the Open Quantum Materials Database", "space_group": "P-3m1", "cell": {"a": 3.942, "c": 10.661}, "sites": [["Zr", "2d", "1/3", "2/3", 0.1157], ["P", "1a", 0, 0, 0], ["I", "2d", "1/3", "2/3", 0.6932]]}}, "notes_on_the_results": {"notes": ["DFT reaches this structure both by itself and after a learned potential has taken the relaxation's first steps. No distortion of lower symmetry was looked for, except any that an order of spins or orbitals brings, so the crystal may be unstable against one.", "Through its 3 P and 3 I, Zr shares edges with 9 Zr, and corners with 3 Zr (Zr–P–Zr 180°).", "The strongest bonds, judged by their lengths, form layers, and the shortest contact between those is I–I at 4.16 Å.", "The formation energy is relative to ω-Zr (lower in r²SCAN+rVV10 than its usual form), black P (measured enthalpies usually start from red P or else from white P, which lies higher) and solid I₂.", "No lower state came from starting with parallel or opposed spins. The first, coarse run had moments, which died in the relaxation."]}, "run_times": {"relaxation_and_ground_state": ["The learned potential PET-MAD, first guess at the structure, which DFT may not use (5 atoms): 13 s on 4 vCPUs (Intel Xeon).", "r²SCAN+rVV10 single point, 8 runs (5 atoms): from 6 s (243 k-points, light settings) to 15 s (243 k-points, spin-polarised, light settings) on 4 vCPUs (Intel Xeon), summing to 83 s.", "r²SCAN+rVV10 single point, 4 runs (10 atoms, spin-polarised, light settings): from 6 s (162 k-points) to 15 s (200 k-points) on 16 vCPUs, summing to 37 s.", "r²SCAN+rVV10 relaxation, 3 runs (5 atoms): from 12 s to 24 s (both of those: 400 k-points, spin-polarised, 7 steps) on 16 vCPUs (Intel Xeon), summing to 53 s.", "r²SCAN+rVV10 relaxation, 2 runs (5 atoms, 144 k-points): 10 s (2 steps) and 12 s (6 steps) on 4 vCPUs (Intel Xeon).", "r²SCAN+rVV10 single point with band energies (5 atoms, 400 k-points, bands at 235 k-points): 10 s on 16 vCPUs (Intel Xeon).", "r²SCAN+rVV10 single point with density of states (5 atoms, 144 k-points, 1,152-point k-mesh for the density of states): 18 s on 4 vCPUs (Intel Xeon).", "r²SCAN+rVV10+SOC single point with density of states (5 atoms, 144 k-points, 1,152-point k-mesh for the density of states): 15 s on 16 vCPUs (Intel Xeon).", "Together these used 40 vCPU-minutes."]}}